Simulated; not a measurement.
{"formula": "Ba8Ca3Nb5O24", "space_group": "I4/mmm", "property": "magnetic moments under pressure", "method": {"name": "r²SCAN, from cells of slightly less and more volume with the shape and atoms relaxed, at 0 K", "program": "dft", "known_error": "In our tests of r²SCAN on three strongly magnetic metals, the net moment's fall with pressure was within 12% of the measured one in two of them, but three times too small in YFe₂, and in 29 crystals whose d ln m/d ln V was 1 or more, another meta-GGA found no magnetic order in half, and typically differed by a factor of two in the rest."}, "notes": ["The remaining notes are on the crystal's structure and ground state.", "Without a U, r²SCAN can turn an insulating oxide or halide with moments into a metal.", "r²SCAN can give a metal moments that are too large, or that the real one lacks, and can choose the wrong order."], "caution": "Some of these results are doubtful; see the notes after them.", "values": {"log_moment_slope_with_log_volume": null, "hydrostatic_bulk_modulus_GPa": 118}, "structure": {"cell": {"a": 8.381, "c": 17.026}, "sites": [["Ba", "16m", 0.2474, 0.2474, 0.3757], ["Ca", "2a", 0, 0, 0], ["Ca", "4d", 0, 0.5, 0.25], ["Nb", "2b", 0, 0, 0.5], ["Nb", "4c", 0, 0.5, 0], ["Nb", "4e", 0, 0, 0.2469], ["O", "4e", 0, 0, 0.1362], ["O", "4e", 0, 0, 0.3854], ["O", "8g", 0, 0.5, 0.1148], ["O", "8i", 0.2685, 0, 0], ["O", "8j", 0.2554, 0.5, 0], ["O", "16n", 0, 0.2315, 0.2608]], "relaxed_in": "r²SCAN", "starting_structure": "a calculated one from the Materials Project"}, "ground_state": {"method": "r²SCAN", "program": "dft", "energy_above_hull_meV_per_atom": 36, "magnetic_order": "ferromagnetic"}, "notes_on_the_results": {"notes": ["With 2% less and more volume (steps of 0.02 in ln V), and the shape and atoms relaxed, in the same magnetic order, the pressure changes by +2.51 and −2.23 GPa, which is a bulk modulus of 118 GPa. Each 1% of volume changes a by 0.28% and c by 0.43%.", "The moments are too weak for a slope, at 0.033 μB per atom. From the squeezed cell to the stretched one, the integral of the spin density's size is 0.032, 0.033 and 0.033 μB per atom.", "Its elastic constants didn't settle whether the structure is mechanically stable, and these results are for it with its symmetry kept.", "The remaining notes are on the crystal's structure and ground state.", "The ground state's Fermi level lies about 0.3 eV below a gap of about 2.7 eV, with 1 hole between them for every 40 atoms. A functional without exact exchange, or a high symmetry, can spread out a carrier that the real crystal traps."]}, "run_times": {"this_property": ["r²SCAN relaxation in a fixed cell, 7 runs (40 atoms, 147 k-points, spin-polarised): from 64 s (3 steps) to 1.9 min (6 steps) on 16 vCPUs (AMD EPYC), summing to 9.7 min."]}}